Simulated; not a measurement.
{"formula": "K2Y2HfSe6", "space_group": "C2/m", "property": "refractive index and optical absorption", "method": {"name": "r²SCAN+rVV10 by independent particles, moved to HSE06's gap, without excitons, local fields, phonons or spin–orbit coupling", "program": "dft", "known_error": "In our tests on 54 crystals with direct gaps over 1.2 eV, it missed the refractive index measured below the gap by 3% on average, while Abbe numbers were about a quarter too high, and absorption near the edge was often only half the measured."}, "notes": ["The onsets share the error of HSE06's gap. In our tests on 150 semiconductors to which it gave 1 to 4 eV, HSE06 missed the measured gap by 0.3 eV on average, and was up to about 1 eV too narrow in ionic ones.", "Coordinates of k are in the reciprocal axes of the conventional cell.", "The remaining notes are on the crystal's structure and ground state.", "The gap in r²SCAN+rVV10 is typically 20 to 30% too narrow, by our tests.", "With spin–orbit coupling a gap in r²SCAN+rVV10 is usually too narrow, so it needn't be nearer the real one than the gap without."], "caution": "Some of these results are doubtful; see the notes after them.", "values": {"refractive_index_at_long_wavelengths": 2.36, "electronic_permittivity": 5.55, "refractive_index_at_589_nm": 2.55, "refractive_index_at_589_nm_by_polarisation": {"perpendicular to the ab plane": 2.35, "along a": 2.63, "along b": 2.65}, "birefringence_at_long_wavelengths": 0.198, "birefringence_at_589_nm": 0.295, "abbe_number": null, "onset_of_direct_absorption_at_1_per_μm_eV": 3.22, "onset_above_band_gap_eV": 0.85, "onset_of_direct_absorption_at_10_per_μm_eV": 3.32, "direct_absorption_at_589_nm_per_μm": 0, "efficiency_of_an_ideal_solar_cell_0.5_μm_thick_by_direct_absorption_percent": 2.1}, "structure": {"cell": {"a": 7.016, "b": 12.061, "c": 8.052, "beta": 107.45}, "sites": [["K", "4g", 0, 0.1714, 0], ["Y", "4h", 0, 0.3331, 0.5], ["Hf", "2c", 0, 0, 0.5], ["Se", "4i", 0.2459, 0, 0.299], ["Se", "8j", 0.2287, 0.1573, 0.7026]], "relaxed_in": "r²SCAN+rVV10", "starting_structure": "a calculated one from the Alexandria database"}, "ground_state": {"method": "r²SCAN+rVV10", "program": "dft", "energy_above_hull_meV_per_atom": 14, "magnetic_order": "none"}, "notes_on_the_results": {"notes": ["Every transition is moved up by 0.53 eV, which makes the least direct gap 2.92 eV, as in HSE06. The band gap in HSE06 is 2.37 eV, and without phonons nothing is absorbed between the two.", "The transition across r²SCAN+rVV10's least direct gap, at the zone-boundary point k = (0, 1, 0), is forbidden or nearly so: its Kane energy 2|p|²/m is under 0.01 eV. The first transition at that point whose mean Kane energy is 1 eV or more lies 0.39 eV higher.", "Direct absorption that is under 1 per μm, but can still matter in a thick piece, begins at the least direct gap of 2.92 eV.", "The polarisations' onsets lie close together: their spread, from where one reaches 1 per μm to where all do, is 0.04 eV.", "Up to 10 eV, the mean ε₂, smoothed by 0.1 eV, has peaks of 11 at 3.6 eV, 4.4 at 4.8 eV, 8.4 at 6.4 eV and 6.6 at 7.8 eV.", "The mean index rises by 0.1915 from 656 to 486 nm, for an Abbe number of 8.1, which doesn't count, since with phonons the crystal would absorb some of that light across its indirect gap.", "Sunlight (AM1.5G) offers 7.9 mA/cm² above the band gap of 2.37 eV, of which a film 500 nm thick on a mirror, with no reflection at its front, absorbs 1.1 by direct transitions. With only the radiative loss of a perfect absorber with that gap, a film's efficiency would be 2.1%. With so indirect a gap a real film also absorbs with a phonon's help, as silicon does, and could be far more efficient.", "Spin–orbit coupling, which is left out, narrows the band gap by 0.16 eV, but hardly changes the least direct one."]}, "run_times": {"this_property": ["HSE06 single point with band energies (11 atoms, 30 k-points, bands at 5 k-points): 20 s on 16 vCPUs (AMD EPYC).", "r²SCAN+rVV10 single point with independent-particle optics (11 atoms, 63 k-points, 154 bands, k·p interpolation between the k-points): 1.8 min on 4 vCPUs (AMD EPYC).", "r²SCAN+rVV10 single point with independent-particle optics (11 atoms, 63 k-points, 1 k-point for the optics, 36 empty bands): 35 s on 4 vCPUs (AMD EPYC).", "Together these used 15 vCPU-minutes."]}}